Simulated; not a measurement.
{"formula": "Pr7C3I10", "space_group": "P-1", "property": "electric field gradients and quadrupole couplings", "method": {"name": "r²SCAN+rVV10", "program": "our DFT code", "known_error": "In our tests on 74 crystals, 83 quadrupole couplings of various elements lay typically 10% from the measured ones, and within 25% four times in five, though small ones can be far off."}, "notes": ["The gradients are for atoms at rest. Vzz is the tensor's principal value of largest size. A coupling is the size of eQVzz/h, for the isotope's tabulated quadrupole moment Q (Stone, IAEA, INDC(NDS)-0833, 2021). A site's number counts its element's sites in the structure's order.", "Spin–orbit coupling is left out, which can move the gradients at and beside I. In our tests it moved some heavy elements' by next to nothing, and Bi's in Bi₂Se₃ by over half.", "At C1, C2 and C3, a coarser mesh of k-points may change the gradient by up to a quarter, or by 0.04 × 10²¹ V/m² where it is small.", "In our tests on five metals of lanthanides with 4f in the core, each relaxed in both codes, our DFT code's and VASP's gradients at atoms other than the lanthanide and Pt differed by up to a quarter, and small ones and their asymmetries by more.", "Any hyperfine field from the 4f moments of Pr is left out.", "The remaining notes are on the crystal's structure and ground state.", "Pr is calculated as trivalent, with its 4f electrons held in the core, so their moment and levels are left out. Its PAW file is pslibrary's, regenerated with an added f projector that was set by agreement with VASP.", "The ground state's values with spin–orbit coupling are our DFT code's without it, plus the changes that VASP finds in r²SCAN, since our DFT code can't add it with our PAW files that hold 4f electrons in the core."], "caution": "Some of these results are doubtful; see the notes after them.", "values": {"sites": {"Pr1": {"Vzz_1e21_V_per_m2": null}, "Pr2": {"Vzz_1e21_V_per_m2": null}, "Pr3": {"Vzz_1e21_V_per_m2": null}, "Pr4": {"Vzz_1e21_V_per_m2": null}, "Pr5": {"Vzz_1e21_V_per_m2": null}, "Pr6": {"Vzz_1e21_V_per_m2": null}, "Pr7": {"Vzz_1e21_V_per_m2": null}, "C1": {"Vzz_1e21_V_per_m2": -3.01, "asymmetry": 0.12}, "C2": {"Vzz_1e21_V_per_m2": -3.02, "asymmetry": 0.09}, "C3": {"Vzz_1e21_V_per_m2": -3.1, "asymmetry": 0.08}, "I1": {"Vzz_1e21_V_per_m2": 5.01, "asymmetry": 0.95, "Vzz_axis": "at 49° to its shortest bond (to Pr)", "isotope": "127I", "quadrupole_coupling_size_MHz": 83.3, "highest_NQR_line_MHz": 22.2}, "I2": {"Vzz_1e21_V_per_m2": 6.54, "asymmetry": 0.4, "Vzz_axis": "at 34° to its shortest bond (to Pr)", "isotope": "127I", "quadrupole_coupling_size_MHz": 109, "highest_NQR_line_MHz": 31.7}, "I3": {"Vzz_1e21_V_per_m2": 20.7, "asymmetry": 0.9, "Vzz_axis": "at 34° to its shortest bond (to Pr)", "isotope": "127I", "quadrupole_coupling_size_MHz": 345, "highest_NQR_line_MHz": 92.8}, "I4": {"Vzz_1e21_V_per_m2": 15.7, "asymmetry": 0.99, "isotope": "127I", "quadrupole_coupling_size_MHz": 262, "highest_NQR_line_MHz": 69.3}, "I5": {"Vzz_1e21_V_per_m2": 11.5, "asymmetry": 0.6, "Vzz_axis": "towards a neighbouring Pr", "isotope": "127I", "quadrupole_coupling_size_MHz": 191, "highest_NQR_line_MHz": 54.1}, "I6": {"Vzz_1e21_V_per_m2": 4.87, "asymmetry": 0.66, "Vzz_axis": "at 40° to its shortest bond (to Pr)", "isotope": "127I", "quadrupole_coupling_size_MHz": 80.9, "highest_NQR_line_MHz": 22.6}, "I7": {"Vzz_1e21_V_per_m2": 17.8, "asymmetry": 0.97, "Vzz_axis": "along a (towards a neighbouring Pr)", "isotope": "127I", "quadrupole_coupling_size_MHz": 296, "highest_NQR_line_MHz": 78.7}, "I8": {"Vzz_1e21_V_per_m2": -7.57, "asymmetry": 0.64, "Vzz_axis": "at 45° to its shortest bond (to Pr)", "isotope": "127I", "quadrupole_coupling_size_MHz": 126, "highest_NQR_line_MHz": 35.4}, "I9": {"Vzz_1e21_V_per_m2": 5.08, "asymmetry": 0.63, "Vzz_axis": "at 53° to its shortest bond (to Pr)", "isotope": "127I", "quadrupole_coupling_size_MHz": 84.5, "highest_NQR_line_MHz": 23.7}, "I10": {"Vzz_1e21_V_per_m2": -17.1, "asymmetry": 0.78, "Vzz_axis": "at 90° to its shortest bond (to Pr)", "isotope": "127I", "quadrupole_coupling_size_MHz": 285, "highest_NQR_line_MHz": 78.1}}}, "structure": {"cell": {"a": 9.664, "b": 11.674, "c": 13.862, "alpha": 79.68, "beta": 71.48, "gamma": 66.08}, "sites": [["Pr", "2i", 0.0376, 0.2931, 0.3099], ["Pr", "2i", 0.1192, 0.5747, 0.3625], ["Pr", "2i", 0.2435, 0.4522, 0.0794], ["Pr", "2i", 0.3309, 0.7454, 0.1022], ["Pr", "2i", 0.3661, 0.2218, 0.416], ["Pr", "2i", 0.4504, 0.6155, 0.823], ["Pr", "2i", 0.4527, 0.0774, 0.1647], ["C", "2i", 0.2545, 0.3888, 0.2765], ["C", "2i", 0.3312, 0.2749, 0.2304], ["C", "2i", 0.4618, 0.5571, 0.0228], ["I", "2i", -0.0028, 0.7238, 0.1705], ["I", "2i", 0.0653, 0.1495, 0.5227], ["I", "2i", 0.1051, 0.5782, 0.8776], ["I", "2i", 0.1409, 0.0232, 0.2244], ["I", "2i", 0.22, 0.4521, 0.5708], ["I", "2i", 0.2146, 0.8955, 0.9086], ["I", "2i", 0.3121, 0.7488, 0.6229], ["I", "2i", 0.3513, 0.1966, 0.9564], ["I", "2i", 0.4302, 0.6341, 0.3072], ["I", "2i", 0.4557, 0.0684, 0.6379]], "relaxed_in": "r²SCAN+rVV10", "starting_structure": "a calculated one from the Materials Project"}, "ground_state": {"method": "r²SCAN+rVV10", "program": "our DFT code", "energy_above_hull_meV_per_atom": 0, "magnetic_order_without_4f_moments": "none"}, "notes_on_the_results": {"notes": ["In 10²¹ V/m², Vzz comes out as −8.89 (asymmetry 0.30) at Pr1, −15.1 (asymmetry 0.31) at Pr2, −5.22 (asymmetry 0.69) at Pr3, −11.6 (asymmetry 0.58) at Pr4, −6.89 (asymmetry 0.59) at Pr5, −5.74 (asymmetry 0.29) at Pr6 and −11.1 (asymmetry 0.60) at Pr7. That isn't given as a value, since the 4f electrons are frozen as a round shell, which leaves out their own gradient.", "By Löwdin's projections, I10's p orbital along the axis of Vzz holds 1.88 electrons, and the two across it 1.73 each on average; I3's p orbital along the axis of Vzz holds 1.68 electrons, and the two across it 1.83 each on average; I7's p orbital along the axis of Vzz holds 1.69 electrons, and the two across it 1.84 each on average. These counts move charge from anions to cations, so they compare only between sites with like neighbours, and to about 0.03 electron. In our tests an imbalance of under 0.2 electron followed the gradient poorly.", "Where the asymmetry is near 1, Vzz's sign and axis say little."]}, "run_times": {"this_property": ["Our DFT code, r²SCAN+rVV10 single point with electric field gradients, 2 runs (40 atoms): 82 s (48 k-points) and 4.5 min (90 k-points) on 16 vCPUs.", "Our DFT code, r²SCAN+rVV10 single point (40 atoms, 75 k-points): 3.4 min on 16 vCPUs (AMD EPYC).", "Together these used 2.4 vCPU-hours."]}}